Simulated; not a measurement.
{"formula": "Zn2NiO4", "space_group": "Imma", "property": "surface energy and work function", "of": {"face": "(1 0 1)", "termination": "half a plane of Zn, with Zn at 0.69 Å and 4 O at 1.34 Å beneath it as cut"}, "method": {"name": "r²SCAN on a slab", "program": "dft", "known_error": "In our r²SCAN tests on four faces of Fe and Ni, work functions were 0.25 to 1.0 eV too low, and Fe's mean surface energy matched measurement; other magnets' are untested."}, "notes": ["The slab was started in the crystal's magnetic order, and no other was tried at the face.", "The surface stress is rough: in our test on one face of a metal, it went from 0.8 to 1.9 N/m with the mesh and the thickness.", "The cut leaves half of one plane on each side, and a face that ends in a whole plane can have very different values.", "The cut breaks 16.8 Zn–O (2.00 to 2.15 Å) bonds per nm², for the two new faces together.", "The slab's atoms weren't shaken in DFT, so any distortion that orders the orbitals at the face may have been missed. In our tests with a U on six faces whose ions have a choice of orbitals, shaking lowered two surface energies, by 12 and 23%.", "The slab is bare and stoichiometric. A learned potential (PET-OMat) chose its cut and starting positions, from which r²SCAN relaxed it. A reconstruction may have been missed, and no other thickness was tried.", "The remaining notes are on the crystal's structure and ground state.", "Without a U, r²SCAN can turn an insulating oxide or halide with moments into a metal.", "r²SCAN can give a metal moments that are too large, or that the real one lacks, and can choose the wrong order."], "caution": "Some of these results are doubtful; see the notes after them.", "values": {"surface_energy_J_per_m2": 1.25, "work_function_eV": 4.74, "tensile_surface_stress_averaged_over_directions_N_per_m": -0.8, "outer_atoms_move_out_from_slab_middle_A": {"Zn": -0.14}}, "structure": {"cell": {"a": 5.752, "b": 5.781, "c": 8.505}, "sites": [["Zn", "4c", 0.25, 0.25, 0.25], ["Zn", "4e", 0, 0.25, 0.6441], ["Ni", "4a", 0, 0, 0], ["O", "8h", 0, 0.0133, 0.2191], ["O", "8i", 0.2187, 0.25, 0.9981]], "relaxed_in": "r²SCAN", "starting_structure": "a guess, made by putting other elements into another crystal's structure, and relaxing or resizing it with learned potentials", "slab": {"atoms": 84, "thickness_A": 14.3, "surface_cell": {"a": 5.89, "b": 10.08, "gamma": 88.8}}}, "ground_state": {"method": "r²SCAN", "program": "dft", "energy_above_hull_meV_per_atom": 41, "magnetic_order": "ferromagnetic", "kind_of_order_is_decided_in_this_method": false}, "notes_on_the_results": {"notes": ["In r²SCAN+U (U = 2.4 eV on Ni) the crystal is a metal. Here it's relaxed and cut without the U, which our slabs keep only for closed shells, or for magnets with a clear gap. The slab's d or f electrons may still have settled in other orbitals than the crystal's, which isn't checked directly.", "Another cut of this face gives 1.38 J/m², as the mean of its two sides.", "The remaining notes are on the crystal's structure and ground state.", "The magnetic order is undecided, since the lowest states are too close to rank with confidence."]}, "run_times": {"this_property": ["The learned potential PET-OMat, first guess at the structure, which DFT may not use (14 atoms): 13 s on 4 vCPUs (AMD EPYC).", "The learned potential PET-OMat, screening and relaxations of candidate slabs, 3 runs (at most 96 atoms): from 3.8 min (1 face) to 6.6 min (12 faces) on 16 vCPUs (AMD EPYC), summing to 15 min.", "r²SCAN relaxation in a fixed cell, 7 runs (spin-polarised, cell with vacuum): from 2.3 min (42 atoms, 49 k-points, 6 steps) to 11 min (84 atoms, 28 k-points, 7 steps) on 16 vCPUs, summing to 41 min.", "r²SCAN single point, 13 runs (spin-polarised): from 43 s (14 atoms, 1,400 k-points) to 5.4 min (84 atoms, 60 k-points, cell with vacuum) on 16 vCPUs, summing to 36 min.", "Together these used 25 vCPU-hours.", "These runs were for 7 cuts of its faces together."]}}